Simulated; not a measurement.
{"property": "core-level binding energies and their shifts (XPS)", "surface": "bare Ru(0001)", "species": "AlCl3 (aluminium trichloride), after a reaction on the surface. It is split into AlCl2 (bonded to the surface's Ru) and Cl (bonded to the surface's Ru). Within the adsorbate 1 Al–Cl bond opened.", "structure_from": "r²SCAN+rVV10 in our DFT code relaxed it, after a search with a learned potential. That search was for the whole adsorbate and met this product on the way, so other products may lie lower, and the barrier to it wasn't calculated. In that functional it lies at -2.96 eV from the clean slab and the free adsorbate.", "series": ["Core levels of the products of the adsorption of the methylaluminium chlorides on bare Ru(0001), changing the number of Cl", "Core levels of the products of the adsorption of compounds of Al on bare Ru(0001), changing the ligands", "Core levels of the products of the adsorption of the compounds MCl3 on bare Ru(0001), changing the central atom M", "Core levels of the products of the adsorption of AlCl3 on the close-packed faces of bare metals, changing the metal", "Core levels of the products of the adsorption of AlCl3 on the metals, nitrides and oxides that meet in selective deposition, changing the surface", "Core levels of the products of the adsorption of AlCl3 on Ru(0001), changing how the surface is ended"], "slab": "The slab was cut from the bulk crystal, with 4 atomic layers. The lowest 2 are held at the bulk's places. Here its cell has 64 Ru, Al and 3 Cl in all, on 1.01 nm², which makes 0.99 of the added species per nm².", "definition": "A binding energy is the energy that takes one electron out of that atom's core shell, with the other electrons relaxed and the nuclei held, as in the main line of an X-ray photoelectron spectrum (XPS). It counts from the Fermi level. For a shift from a gas, the clean face's work function is added. A shift is this line less the other, so that a positive one is a higher binding energy. Its initial-state part is the change in the depth of the shell's Kohn–Sham level without a hole, and its final-state part is the rest, which is negative where the hole is better screened. Satellites, multiplets and vibrations are left out.", "method": "Plane-wave PAW DFT in VASP 6.6.1, in r²SCAN, RPBE and PBEsol, all on that one structure, with a cutoff of 450 eV, real-space projectors, Gaussian smearing of 0.15 eV, a shifted 3×3 mesh, and the Coulomb kernel cut off across the vacuum. The PAW files are Ru, Al_GW and Cl_GW. Each energy is the difference of two self-consistent total energies, with and without the hole (ΔSCF). The hole is spherical and has no spin, and the rest of the core is frozen. The runs have no spin. The electron goes to the Fermi level. Our own classical correction, for a charge and its mirror image with the calculated dipole, takes out the repulsion of the hole's periodic images. Charges are Bader's, from critic2, and count the hole's own. They're only a rough guide to a shift, since a hole makes its atom's basin swell, and the border between two atoms of one element moves easily. So a species' gain of Bader electrons overstates what the hole draws from the slab, most of all where its atom is bonded to the surface. A bond here is a distance within about 0.4 Å of the sum of two covalent radii.", "scale": "The calculation gives only differences, so each functional is made to match one measured line of each element, which no shift depends on: Al 2p3/2 at 72.7 eV from the Fermi level in aluminium (as given by Preobrajenski et al., 2021); Cl 2p3/2 at 207.39 eV in HCl gas (as given by Beach, 1985); Ru 3d5/2 at 280 eV from the Fermi level in ruthenium (as given by the X-Ray Data Booklet).", "known_errors": "Our lab check was on faces of metals, clean and with atoms or small molecules. r²SCAN missed 19 measured shifts of the substrate's own top atoms by 0.07 eV on average, or 20% of their mean size (RPBE by 0.06 eV and PBEsol by 0.06 eV), and by 0.1 at most, and had the right sign in 15 of the 15 of 0.2 eV or more. It missed 34 binding energies by 0.20 eV on average, or 0.05% (RPBE by 0.26 eV and PBEsol by 0.27 eV), and by 0.7 at most. In a change of those from one species or surface to another it missed by 0.29 eV, or 23% of the changes' mean size. That met our own marks. It had no case like this one, with such a species on this sort of substrate, so these values' errors may be larger. The scale of Al is set in a metallic crystal, and carries over to other materials less well. On such scales r²SCAN's binding energies of gases were off from measurements by -0.1 to +0.1 eV for Sn, -1.2 to -0.3 eV for Ti, -1.1 to -0.3 eV for Cr, +0.3 to +0.4 eV for Fe and +0.2 to +0.9 eV for Co (at most 0.3%), and no other element was tested. A distance between such a line and another element's has that error too, and shifts between like compounds should be surer. On the molecules by which we chose the PAW files, r²SCAN's shifts differed on average from those of all-electron PySCF, whose whole core relaxes, by 0.15 eV for Al (6%; 6 molecules; 0.09 eV in the final-state part alone), 0.09 eV for Cl (3%; 7 molecules; 0.03 eV in the final-state part alone) and 0.34 eV for Ru (5%; 3 molecules; 0.07 eV in the final-state part alone). In tests on Al, Cu or Ru, a line moved by 0.02 eV on average and 0.07 at most with the holes twice as far apart, at the same coverage (6 holes, in PBEsol); by 0.01 eV on average and 0.02 at most with a finer k-mesh (6 holes, in PBEsol); by 0.04 eV on average and 0.14 at most with a cutoff of 600 eV and exact projectors (6 holes, in r²SCAN). At the top of a tall species the holes' distance moved one by 0.11 eV. No thicker slab of a metal was tested. No shift of a surface species from a free molecule was checked against measurements, and such a one also has the error of the face's vacuum level. The lines are for this coverage, and include the field of the species in the other cells. In three PBEsol tests outside metals, a quarter of the coverage moved a line by 0.14 to 0.37 eV, or 14 to 27% of the species' change to the vacuum level. A line also depends on its structure: bonds 0.02 Å shorter moved one molecule's Hf 4f by 0.22 eV.", "substrate": {"about": "Its own lines are of a hole in a supercell of 96 atoms of the bulk crystal, at the slab's calculated lattice. The scales' crystals have lattices of their own, so even a pure metal's line can differ a little from the one that sets its scale.", "binding_energy_eV": {"Ru 3d5/2": {"r²SCAN": 279.99, "RPBE": 280.0, "PBEsol": 279.99}}, "clean_face's_work_function_eV": {"r²SCAN": 5.05, "RPBE": 4.87, "PBEsol": 5.17}, "work_function_with_the_species_in_r²SCAN_eV": 5.49}, "lines": [{"line": "Al 2p3/2", "atom": "Al1", "which_is": "Al in AlCl2, bonded to 2 Cl, and to 3 Ru of the surface", "atoms_like_it_with_itself": 1, "bond_lengths_ang": {"Cl": [2.1, 2.26], "surface Ru": [2.51, 2.55, 2.9]}, "height_over_the_clean_face's_outermost_heavy_atom_ang": 2.1, "binding_energy_eV": {"r²SCAN": 72.99, "RPBE": 72.99, "PBEsol": 72.97}, "shifts": [{"from": "free AlCl3's Al bonded to 3 Cl", "eV": {"r²SCAN": -4.61, "RPBE": -4.53, "PBEsol": -4.27}, "initial-state_part_in_r²SCAN_eV": -1.29, "final-state_part_in_r²SCAN_eV": -3.32}], "in_r²SCAN": {"bader_charge_without_and_with_the_hole_e": [2.01, 1.25], "species'_gain_of_bader_electrons_with_the_hole": 1.58, "correction_for_the_hole's_images_already_included_eV": -0.01}}, {"line": "Cl 2p3/2", "atom": "Cl2", "which_is": "Cl, bonded to 3 Ru of the surface", "atoms_like_it_with_itself": 1, "bond_lengths_ang": {"surface Ru": [2.46, 2.47, 2.48]}, "height_over_the_clean_face's_outermost_heavy_atom_ang": 1.9, "binding_energy_eV": {"r²SCAN": 198.8, "RPBE": 198.88, "PBEsol": 198.93}, "shifts": [{"from": "free AlCl3's Cl bonded to Al", "eV": {"r²SCAN": -2.58, "RPBE": -2.6, "PBEsol": -2.34}, "initial-state_part_in_r²SCAN_eV": 0.97, "final-state_part_in_r²SCAN_eV": -3.55}], "in_r²SCAN": {"bader_charge_without_and_with_the_hole_e": [-0.46, -0.02], "species'_gain_of_bader_electrons_with_the_hole": 0.6, "correction_for_the_hole's_images_already_included_eV": -0.01}}, {"line": "Cl 2p3/2", "atom": "Cl3", "which_is": "Cl in AlCl2, bonded to Al, and to Ru of the surface", "atoms_like_it_with_itself": 1, "bond_lengths_ang": {"Al": [2.26], "surface Ru": [2.49]}, "height_over_the_clean_face's_outermost_heavy_atom_ang": 2.5, "binding_energy_eV": {"r²SCAN": 198.53, "RPBE": 198.57, "PBEsol": 198.56}, "shifts": [{"from": "free AlCl3's Cl bonded to Al", "eV": {"r²SCAN": -2.85, "RPBE": -2.91, "PBEsol": -2.7}, "initial-state_part_in_r²SCAN_eV": 0.25, "final-state_part_in_r²SCAN_eV": -3.1}], "in_r²SCAN": {"bader_charge_without_and_with_the_hole_e": [-0.7, -0.09], "species'_gain_of_bader_electrons_with_the_hole": 0.59, "correction_for_the_hole's_images_already_included_eV": -0.02}}, {"line": "Cl 2p3/2", "atom": "Cl4", "which_is": "Cl in AlCl2, bonded to Al", "atoms_like_it_with_itself": 1, "bond_lengths_ang": {"Al": [2.1]}, "height_over_the_clean_face's_outermost_heavy_atom_ang": 3.9, "binding_energy_eV": {"r²SCAN": 198.34, "RPBE": 198.4, "PBEsol": 198.35}, "shifts": [{"from": "free AlCl3's Cl bonded to Al", "eV": {"r²SCAN": -3.04, "RPBE": -3.07, "PBEsol": -2.92}, "initial-state_part_in_r²SCAN_eV": -0.85, "final-state_part_in_r²SCAN_eV": -2.19}], "in_r²SCAN": {"bader_charge_without_and_with_the_hole_e": [-0.8, -0.05], "species'_gain_of_bader_electrons_with_the_hole": 0.67, "correction_for_the_hole's_images_already_included_eV": -0.15}}, {"line": "Ru 3d5/2", "atom": "Ru5", "which_is": "surface Ru bonded to 9 Ru, and to Cl and Al of the species", "atoms_like_it_with_itself": 1, "bond_lengths_ang": {"Ru": "2.60 to 2.76", "species Cl": [2.49], "species Al": [2.9]}, "height_over_the_clean_face's_outermost_heavy_atom_ang": 0.0, "binding_energy_eV": {"r²SCAN": 279.79, "RPBE": 279.8, "PBEsol": 279.82}, "shifts": [{"from": "the substrate's own line", "eV": {"r²SCAN": -0.2, "RPBE": -0.19, "PBEsol": -0.17}, "initial-state_part_in_r²SCAN_eV": -0.16, "final-state_part_in_r²SCAN_eV": -0.04}], "in_r²SCAN": {"bader_charge_without_and_with_the_hole_e": [0.07, -0.21], "correction_for_the_hole's_images_already_included_eV": 0.0}}, {"line": "Ru 3d5/2", "atom": "Ru6", "which_is": "surface Ru bonded to 9 Ru, and to Cl of the species", "atoms_like_it_with_itself": 3, "bond_lengths_ang": {"Ru": "2.59 to 2.74", "species Cl": [2.47]}, "height_over_the_clean_face's_outermost_heavy_atom_ang": 0.0, "binding_energy_eV": {"r²SCAN": 279.74, "RPBE": 279.75, "PBEsol": 279.77}, "shifts": [{"from": "the substrate's own line", "eV": {"r²SCAN": -0.26, "RPBE": -0.25, "PBEsol": -0.22}, "initial-state_part_in_r²SCAN_eV": -0.2, "final-state_part_in_r²SCAN_eV": -0.06}], "in_r²SCAN": {"bader_charge_without_and_with_the_hole_e": [0.08, -0.2], "correction_for_the_hole's_images_already_included_eV": 0.0}}, {"line": "Ru 3d5/2", "atom": "Ru7", "which_is": "surface Ru bonded to 9 Ru, and to Al of the species", "atoms_like_it_with_itself": 2, "bond_lengths_ang": {"Ru": "2.57 to 2.76", "species Al": [2.55]}, "height_over_the_clean_face's_outermost_heavy_atom_ang": 0.0, "binding_energy_eV": {"r²SCAN": 279.46, "RPBE": 279.48, "PBEsol": 279.49}, "shifts": [{"from": "the substrate's own line", "eV": {"r²SCAN": -0.53, "RPBE": -0.52, "PBEsol": -0.51}, "initial-state_part_in_r²SCAN_eV": -0.49, "final-state_part_in_r²SCAN_eV": -0.04}], "in_r²SCAN": {"bader_charge_without_and_with_the_hole_e": [-0.42, -0.64], "range_of_the_like_atoms'_initial-state_shifts_from_this_one_eV": [0.0, 0.07], "correction_for_the_hole's_images_already_included_eV": 0.0}}], "agreement_of_the_functionals": {"shifts_whose_sign_they_agree_on": 7, "shifts_whose_sign_they_disagree_on": 0, "their_mean_span": "0.15 eV, or 8% of the shifts' mean size"}, "clean_face's_top_atoms'_binding_energies_in_r²SCAN_eV": ["Ru bonded to 9 Ru, 0.0 Å deep: 279.65", "Ru bonded to 12 Ru, 2.0 Å deep: 280.16"], "structure": {"about": "In Å, with z along the outward normal. The atoms with lines are numbered, and the rest of the species and the slab's nearest atoms follow.", "cell_ang": [[10.788, 0.0, 0.0], [-5.394, 9.343, 0.0], [0.0, 0.0, 21.0]], "atoms": ["Al1 0.00 0.00 0.00", "Cl2 3.15 2.94 -0.16", "Cl3 1.96 -1.04 0.44", "Cl4 -0.86 0.51 1.85", "Ru5 1.80 -0.98 -2.05", "Ru6 1.79 3.70 -2.08", "Ru7 0.41 1.40 -2.09", "Ru 4.48 3.71 -2.08", "Ru 3.15 1.39 -2.10", "Ru -0.96 -1.00 -2.10", "Ru -0.91 2.14 -4.16", "Ru 3.14 4.48 -4.15", "Ru 0.44 -0.19 -4.13", "Ru 0.44 4.49 -4.14", "Ru 1.79 -2.53 -4.14", "Ru 3.14 -0.20 -4.13", "Ru 1.78 2.14 -4.16", "Ru -0.91 3.70 -2.10", "Ru -2.26 1.37 -2.09", "Ru 0.43 -3.31 -2.10", "Ru 3.14 -3.33 -2.10", "Ru 4.51 -0.97 -2.10", "Ru 0.43 6.05 -2.10", "Ru 3.14 6.08 -2.10"]}, "run_times": ["the ground state of a slab in VASP, in PBEsol and then RPBE and then r²SCAN (68 atoms): 1,366 s on 16 vCPUs (AMD EPYC).", "a core hole of a slab in VASP, in PBEsol and then RPBE and then r²SCAN, 7 runs (68 atoms): 1,454 to 2,940 s each on 16 vCPUs (AMD EPYC, Intel Xeon)."]}